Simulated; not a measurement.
{"formula": "Zr2Br3Cl", "space_group": "Pmn2_1", "property": "band gap", "method": {"name": "HSE06, without phonons or spin–orbit coupling, but for the values that name the coupling", "program": "dft", "known_error": "In our tests on 150 semiconductors to which it gave 1 to 4 eV, HSE06 missed the measured gap by 0.3 eV on average, and was up to about 1 eV too narrow in ionic ones."}, "notes": ["HSE06's band edges were sought on its k-mesh, at points where the ground state's bands lie at or near their edges, and where its own levels pointed to a narrower gap. So a place that symmetry doesn't fix is usually taken from those bands, and is only rough.", "Coordinates of k are in the reciprocal axes of the conventional cell."], "structure": {"cell": {"a": 3.441, "b": 6.351, "c": 13.803}, "sites": [["Zr", "2a", 0, 0.0097, 0], ["Zr", "2a", 0, 0.5941, 0.4936], ["Br", "2a", 0, 0.2178, 0.382], ["Br", "2a", 0, 0.2872, 0.8484], ["Br", "2a", 0, 0.8733, 0.6454], ["Cl", "2a", 0, 0.6316, 0.0985]], "relaxed_in": "r²SCAN+rVV10", "starting_structure": "a calculated one, made by putting other elements into a structure from the Materials Project or the Crystallography Open Database and relaxing it with the learned potential PET-OMat"}, "values": {"band_gap_eV": 1.03, "gap_type": "direct", "valence_top_at": "near k = (0.18, 0, 0)", "conduction_bottom_at": "near k = (0.18, 0, 0)", "least_direct_gap_eV": 1.03, "band_gap_with_spin_orbit_eV": 1.01}, "ground_state": {"method": "r²SCAN+rVV10", "program": "dft", "energy_above_hull_meV_per_atom": 23, "band_gap_eV": 0.62, "magnetic_order": "none"}, "notes_on_the_results": {"notes": ["The gap with spin–orbit coupling is HSE06's, less the 0.02 eV that the coupling takes from the gap in r²SCAN on this structure."]}, "run_times": {"this_property": ["HSE06 single point with band energies (12 atoms, 64 k-points, bands at 4 k-points): 48 s on 16 vCPUs (Intel Xeon).", "r²SCAN single point, 2 runs (12 atoms): 8 s (30 k-points) and 20 s (140 k-points) on 4 vCPUs (Intel Xeon).", "r²SCAN single point with band energies (12 atoms, 80 k-points, bands at 110 k-points): 16 s on 16 vCPUs (Intel Xeon).", "r²SCAN single point with band energies, 2 runs (12 atoms, 80 k-points): 22 s (bands at 10 k-points) and 24 s (bands at 19 k-points) on 4 vCPUs (Intel Xeon).", "r²SCAN+SOC single point with band energies (12 atoms, 48 k-points, with a search for the band edges over many further k-points): 60 s on 16 vCPUs (Intel Xeon).", "Together these used 38 vCPU-minutes.", "Of these, the runs added for a study of the band edges with spin–orbit coupling (methods run: r²SCAN, r²SCAN+SOC) used 25 vCPU-minutes.", "A calculation may also rest on runs that weren't added for it."]}}